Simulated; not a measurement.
{"formula": "MgS", "space_group": "Fm-3m", "property": "relaxed structure and ground state", "method": {"name": "PBE+D3", "program": "dft", "in_general": "The crystal is relaxed with density functional theory in a plane-wave PAW code, using PBE+D3, with spin. That is PBE, a GGA functional, with the D3(BJ) correction for dispersion forces. DFT starts from a learned potential's guess (PET-MAD or PET-OMat) where that lies near the starting structure, and from the starting structure too where the guess goes far. A few collinear magnetic orders are tried wherever a moment survives, and the relaxation keeps the starting symmetry unless such an order lowers it. All this is at 0 K, for perfectly ordered crystals, without zero-point energy, spin–orbit coupling or a Hubbard U."}, "values": {"volume_Å3_per_atom": 17.13, "density_g_per_cm3": 2.73, "formation_energy_eV_per_atom": -1.557, "band_gap_eV": 2.85, "least_direct_gap_eV": 3.94, "magnetic_order": "none"}, "structure": {"cell": {"a": 5.155}, "sites": [["Mg", "4a", 0, 0, 0], ["S", "4b", 0.5, 0.5, 0.5]], "relaxed_in": "PBE+D3", "starting_structure": "a measured one from the Crystallography Open Database", "before_relaxation": {"space_group": "Fm-3m", "cell": {"a": 5.203}, "sites": [["Mg", "4a", 0, 0, 0], ["S", "4b", 0.5, 0.5, 0.5]]}}, "measured": ["Measured at an unlisted temperature: a = 5.203 Å (Wyckoff, Crystal Structures, volume 1, 1963; COD 9008672). The relaxed volume is 2.7% smaller."], "notes_on_the_results": {"notes": ["Relaxed MgS: space group Fm-3m, 2 atoms in the primitive cell, 17.13 Å³ per atom, 2.73 g/cm³", "Neighbours: Mg has 6 S at 2.58 Å [MgS₆ octahedron]. S has 6 Mg at 2.58 Å. The shortest Mg–Mg distance is 3.65 Å.", "Formation energy: −1.557 eV per atom, from hcp Mg (space group P6_3/mmc) and orthorhombic S₈ (space group Fddd).", "Magnetism: no moments survive from a start with parallel spins.", "Band gap (PBE+D3): 2.85 eV, indirect, from Γ to X. The least direct gap is 3.94 eV, at Γ."]}, "run_times": {"this_calculation": ["PBE+D3 single point, 2 runs (2 atoms): 2 s (6×6×6 k-mesh, spin-polarised) and 3 s (10×10×10 k-mesh) on 4 vCPUs (Intel Xeon).", "PBE+D3 relaxation (2 atoms, 6×6×6 k-mesh, 4 steps): 4 s on 4 vCPUs (Intel Xeon).", "PBE+D3 single point with band energies, 4 runs (2 atoms, 7×7×7 k-mesh): from 1 s to 2 s (both of those: bands at 11 k-points) on 4 vCPUs (Intel Xeon), summing to 7 s.", "s-dftd3, D3 dispersion energies at several volumes (2 atoms): 1 s on 4 vCPUs (AMD EPYC).", "Together these used 68 vCPU-seconds."]}}